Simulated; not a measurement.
{"formula": "Li6TeO6", "space_group": "R-3", "property": "Seebeck coefficient against doping and temperature", "of": {"carriers": "electrons"}, "method": {"name": "Boltzmann equation at a constant relaxation time, on HSE06's bands with spin–orbit coupling, as our own script fitted them to its levels and r²SCAN's", "program": "The DFT code and BoltzTraP2 26.3.1", "known_error": "In our only tests with gaps over 1 eV in r²SCAN, on three oxides and TiCoSb, whose gaps reach 2.2 eV, it fell short of all 14 measured coefficients, typically by a third."}, "notes": ["BoltzTraP2 interpolated the bands from 277 k-points that symmetry leaves distinct, and misses further points near the edges by about 1 meV.", "Each mass is that of one parabolic band with as many electrons and the same conductivity or Seebeck coefficient.", "The values without an axis are for grains of all orientations side by side.", "While one sign of carrier conducts, the coefficient depends on how the relaxation time changes with energy, and not on its length. The second set of values has scattering in proportion to the density of states, which in doped crystals missed measurements by more, nearly always falling short, and sometimes had the wrong sign.", "The highest power factor is sought among the dopings of 10¹⁷ to 10²¹ per cm³ that give the coefficient the carriers' own sign, and leave the Fermi level within 0.5 eV of the gap.", "Doping only moves the Fermi level in the static crystal's bands, which is crude at 10²¹ per cm³. Phonon drag and polarons are left out, and whether the crystal can be so doped or so heated isn't calculated.", "The remaining notes are on the crystal's structure and ground state.", "The gap in r²SCAN is typically 20 to 30% too narrow, by our tests."], "caution": "Some of these results are doubtful; see the notes after them.", "values": {"net_doping_per_cm3": [1e+18, 1e+19, 1e+20, 1e+21], "seebeck_coefficient_microvolt_per_K": {"300 K": [-424, -232, -79, null], "600 K": [-515, -319, -140, null], "900 K": [-569, -372, -185, null]}, "seebeck_coefficient_with_scattering_by_density_of_states_microvolt_per_K": {"300 K": [-374, -187, -52, null], "600 K": [-465, -270, -100, null], "900 K": [-517, -320, -138, null]}, "seebeck_coefficient_by_axis_microvolt_per_K": {"a": {"300 K": [-425, -232, -80, null], "600 K": [-516, -320, -141, null], "900 K": [-570, -373, -186, null]}, "c": {"300 K": [-424, -231, -79, null], "600 K": [-514, -318, -139, null], "900 K": [-567, -370, -182, null]}}, "conductivity_over_relaxation_time_1e18_per_ohm_m_s": {"300 K": [0.047, 0.47, 4.5, null], "600 K": [0.046, 0.45, 4.4, null], "900 K": [0.044, 0.44, 4.3, null]}, "conductivity_over_relaxation_time_by_axis_1e18_per_ohm_m_s": {"a": {"300 K": [0.045, 0.45, 4.4, null], "600 K": [0.044, 0.44, 4.3, null], "900 K": [0.043, 0.43, 4.2, null]}, "c": {"300 K": [0.051, 0.5, 4.8, null], "600 K": [0.049, 0.48, 4.7, null], "900 K": [0.046, 0.46, 4.5, null]}}, "fermi_level_above_the_conduction_band_bottom_eV": {"300 K": [-0.06, 0.0, 0.13, null], "600 K": [-0.18, -0.06, 0.11, null], "900 K": [-0.32, -0.14, 0.08, null]}, "conductivity_mass_in_electron_masses": {"300 K": [0.6, 0.6, 0.62, null], "600 K": [0.62, 0.62, 0.64, null], "900 K": [0.64, 0.64, 0.66, null]}, "seebeck_mass_in_electron_masses": {"300 K": [0.58, 0.59, 0.59, null], "600 K": [0.59, 0.59, 0.6, null], "900 K": [0.6, 0.6, 0.6, null]}, "highest_power_factor_over_relaxation_time_1e10_W_per_m_K2_s": {"300 K": 3.1, "600 K": 8.7, "900 K": 15}, "doping_at_that_power_factor_per_cm3": {"300 K": 4e+19, "600 K": 1e+20, "900 K": 2e+20}, "seebeck_coefficient_at_that_power_factor_microvolt_per_K": {"300 K": -131, "600 K": -135, "900 K": -139}, "gap_of_these_bands_eV": 5.04}, "structure": {"cell": {"a": 7.889, "c": 6.96}, "sites": [["Li", "18f", 0.0272, 0.2685, 0.6731], ["Te", "3a", 0, 0, 0], ["O", "18f", 0.0642, 0.225, 0.1592]], "relaxed_in": "r²SCAN", "starting_structure": "a measured one from the Crystallography Open Database"}, "ground_state": {"method": "r²SCAN", "program": "dft", "energy_above_hull_meV_per_atom": 0, "magnetic_order": "none"}, "notes_on_the_results": {"notes": ["The bands are r²SCAN's, corrected by a fit to HSE06's own levels at 48 k-points. Near the edges the fit misses a point that is left out of it by about 2 meV, on average.", "The bands have a gap of 5.04 eV, against a gap of 3.90 eV in r²SCAN with spin–orbit coupling.", "Within 0.3 eV of their bottom, the conduction bands have minima at Γ (one valley).", "A null Seebeck coefficient at one doping is where the Fermi level would lie over 0.5 eV beyond the gap, which wasn't calculated.", "The remaining notes are on the crystal's structure and ground state.", "Learned potentials relaxed some other structures of this formula and put them higher, and DFT didn't calculate them, so one may still be lower."]}, "run_times": {"this_property": ["r²SCAN+SOC single point with band energies, 7 runs (13 atoms, 100 k-points): from 6 s (bands at 12 k-points) to 16 s (bands at 109 k-points) on 16 vCPUs (AMD EPYC), summing to 66 s.", "Gaussian-process model of a hybrid's correction to the bands, 3 runs: 2 s each on 4 vCPUs (AMD EPYC), summing to 6 s.", "HSE06+SOC single point with band energies, 2 runs (13 atoms, 54 k-points, light settings): 57 s (bands at 20 k-points) and 57 s (bands at 16 k-points) on 16 vCPUs (AMD EPYC).", "BoltzTraP2, band interpolation and Boltzmann transport (13 atoms, 8 bands, 277 irreducible k-points): 7 s on 4 vCPUs (AMD EPYC).", "BoltzTraP2, band interpolation and search for valleys (13 atoms, 8 bands, 277 irreducible k-points): 4 s on 4 vCPUs (AMD EPYC).", "Together these used 49 vCPU-minutes."]}}